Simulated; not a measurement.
{"formula": "LaNi5", "space_group": "P6/mmm", "property": "the elastic constants, and the bulk, shear and Young's moduli", "method": {"name": "small strains, starting from the crystal as relaxed in revPBE+D3", "program": "our DFT code", "run_in": "revPBE+D3", "as_run": ["Our DFT code strained the relaxed crystal, in revPBE+D3."], "in_general": "The cell is strained slightly along each independent direction, its atoms are relaxed, and the elastic constants are read from the stresses, in the ground state's own method and magnetic order. The moduli are Hill's means for a dense polycrystal at 0 K. They say how a perfect crystal gives at first, and nothing of when it yields or breaks. Our DFT code, VASP or ABINIT gives the forces and stresses, and our own scripts fit the constants to them. Outside our DFT code they also relax the atoms, and they correct VASP's stress for its cutoff."}, "notes": ["Our DFT code strained the relaxed crystal, in revPBE+D3."], "values": {"bulk_modulus_in_GPa": 150, "shear_modulus_in_GPa": 70, "Young's_modulus_in_GPa": 182}, "structure": {"cell": {"a": 4.912, "c": 3.932}, "sites": [["La", "1a", 0, 0, 0], ["Ni", "2c", "1/3", "2/3", 0], ["Ni", "3g", 0.5, 0, 0.5]], "relaxed_in": "revPBE+D3", "starting_structure": "a measured one from the Crystallography Open Database"}, "notes_on_the_results": {"notes": ["Elastic constants in GPa (atoms relaxed under strains of about 2%, x along a and y in the plane of a and b): C₁₁ = 230, C₁₂ = 114, C₁₃ = 93.3, C₃₃ = 294, C₄₄ = 73.5.", "A polycrystal, by Hill's mean: bulk modulus 150 GPa, shear modulus 70.1 GPa, Young's modulus 182 GPa, Poisson's ratio 0.30."]}, "run_times": {"this_calculation": ["Our DFT code, revPBE+D3 relaxation in a fixed cell for the elastic constants, 5 runs (6 atoms, 3,332 k-points, spin-polarised): from 11 s (1 step) to 3.0 min (3 steps) on 16 vCPUs, summing to 5.4 min."]}}